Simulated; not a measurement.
{"formula": "Ba6Y3Cu6Co3O22", "space_group": "P2/m", "property": "relaxed structure and formation energy", "method": {"name": "r²SCAN+U (U = 3 eV on Cu and 2.3 eV on Co)", "program": "dft", "known_error": "On oxides, oxysalts and halides of mono- and divalent Cu in our tests, each left out of the fit of its elements' energies, it missed measured formation enthalpies by 0.02 eV per atom on average. Its competing phases and elements may have used any of our builds. Put on one zero, their energies agreed within 0.13 meV per atom in nine of ten, but about one magnetic run in fifty ended in another state."}, "notes": ["The hull is built from a list of measured and predicted phases of these elements, in the same method. Most of those were relaxed by a learned potential and then loosely by DFT, which in a few left the potential's cell as it was.", "The energies of the metals with a U, and of O₂, F₂ and Cl₂, each have a shift that is fitted to measured formation enthalpies.", "The states at the Fermi level are averaged over about 0.1 eV.", "A label such as Ba1 counts that element's sites, in the structure's order.", "A non-collinear magnetic order, of which none was calculated, may be lower.", "r²SCAN+U can choose the wrong magnetic order, or give one to a crystal that really has none."], "caution": "Some of these results are doubtful; see the notes after them.", "structure": {"cell": {"a": 11.716, "b": 3.863, "c": 12.243, "beta": 108.59}, "sites": [["Ba", "2m", 0.1072, 0, 0.3146], ["Ba", "2m", 0.2307, 0, 0.6849], ["Ba", "2m", 0.4377, 0, 0.313], ["Y", "1a", 0, 0, 0], ["Y", "2m", 0.3318, 0, 0.9985], ["Cu", "2n", 0.1188, 0.5, 0.8571], ["Cu", "2n", 0.2129, 0.5, 0.1379], ["Cu", "2n", 0.4546, 0.5, 0.8623], ["Co", "1f", 0, 0.5, 0.5], ["Co", "2n", 0.319, 0.5, 0.4999], ["O", "2m", 0.1261, 0, 0.8782], ["O", "2m", 0.2072, 0, 0.1226], ["O", "2m", 0.3509, 0, 0.4999], ["O", "2m", 0.459, 0, 0.8778], ["O", "2n", 0.0421, 0.5, 0.1231], ["O", "2n", 0.0526, 0.5, 0.6578], ["O", "2n", 0.1553, 0.5, 0.5], ["O", "2n", 0.2906, 0.5, 0.3481], ["O", "2n", 0.2929, 0.5, 0.8761], ["O", "2n", 0.3737, 0.5, 0.1216], ["O", "2n", 0.3919, 0.5, 0.6517]], "relaxed_in": "r²SCAN+U (U = 3 eV on Cu and 2.3 eV on Co)", "before_relaxation": {"source": "a calculated one from the Materials Project", "space_group": "P-1", "cell": {"a": 3.895, "b": 11.792, "c": 12.39, "alpha": 71.54, "beta": 89.94, "gamma": 89.96}, "sites": [["Ba", "2i", 0.0004, 0.439, 0.6828], ["Ba", "2i", 0.0048, 0.1098, 0.6815], ["Ba", "2i", 0.0045, 0.231, 0.3185], ["Y", "1a", 0, 0, 0], ["Y", "2i", 0.0004, 0.332, 0.0012], ["Cu", "2i", 0.4992, 0.546, 0.8595], ["Cu", "2i", 0.4991, 0.786, 0.1407], ["Cu", "2i", 0.4998, 0.8824, 0.8533], ["Co", "1f", 0.5, 0, 0.5], ["Co", "2i", 0.492, 0.6821, 0.5], ["O", "2i", 0.0001, 0.1264, 0.1201], ["O", "2i", 0.0008, 0.2064, 0.8791], ["O", "2i", 0.0006, 0.4593, 0.1206], ["O", "2i", 0.0074, 0.3457, 0.5], ["O", "2i", 0.4718, 0.8453, 0.4993], ["O", "2i", 0.496, 0.7082, 0.3473], ["O", "2i", 0.4969, 0.6067, 0.6526], ["O", "2i", 0.4989, 0.7064, 0.8764], ["O", "2i", 0.4993, 0.947, 0.6576], ["O", "2i", 0.4991, 0.9579, 0.1223], ["O", "2i", 0.4997, 0.6266, 0.1199]]}}, "values": {"formation_energy_eV_per_atom": -2.148, "energy_above_hull_meV_per_atom": 17, "band_gap_eV": 0.0, "states_at_fermi_level_per_eV_per_atom": 0.09, "unenhanced_sommerfeld_coefficient_mJ_per_K2_per_mol_of_atoms": 0.22, "density_g_per_cm3": 6.33, "volume_Å3_per_atom": 13.13, "magnetic_order": "antiferromagnetic", "kind_of_order_is_decided_in_this_method": true, "net_moment_μB_per_formula_unit": 0.0, "dimensions_of_bonding": 3, "is_polar": false, "nearest_neighbours_Å": {"Co–O": 1.78, "Cu–O": 1.94, "Y–O": 2.39, "Ba–O": 2.71}, "neighbours": {"Ba1 and Ba2": "11 O at 2.78 to 3.03 Å", "Ba3": "10 O at 2.71 to 2.95 Å", "Y1 and Y2": "8 O at 2.39 to 2.44 Å [YO₈ cube]", "Cu1, Cu2 and Cu3": "5 O (4 at 1.94 to 1.98 and 1 at 2.31 to 2.45 Å) [CuO₅ square pyramid]", "Co1": "4 O (2 at 1.82 and 2 at 1.83 Å) [CoO₄ square]", "Co2": "5 O (2 at 1.78, 1 at 1.92 and 2 at 1.97 Å) [CoO₅ square pyramid]", "O1, O2, O4, O5, O9 and O10": "2 Cu at 1.94 to 1.98 Å (166 to 169° apart), 2 Y at 2.39 to 2.44 Å and 2 Ba at 2.94 to 2.99 Å", "O3 and O7": "2 Co at 1.82 to 1.97 Å (158 to 180° apart) and 4 Ba at 2.78 to 3.03 Å", "O6, O8 and O11": "1 Co at 1.78 to 1.83 Å, 1 Cu at 2.31 to 2.45 Å and 4 Ba at 2.71 to 2.82 Å"}, "shortest_distances_of_other_pairs_Å": {"Y–Cu": 3.18, "Cu–Cu": 3.19, "Ba–Co": 3.38, "Ba–Cu": 3.41, "Ba–Y": 3.64, "Co–Co": 3.74, "Ba–Ba": 3.86, "Y–Y": 3.86}, "lowest_mixture_of_other_formulas": [{"formula": "BaY2CuO5", "space_group": "Pnma", "share_of_atoms": 0.281, "formation_energy_eV_per_atom": -3.066, "structure_is_from": "the Materials Project"}, {"formula": "CuO", "space_group": "C2/c", "share_of_atoms": 0.237, "formation_energy_eV_per_atom": -0.813, "structure_is_from": "the Materials Project"}, {"formula": "Ba2CoO4", "space_group": "Pnma", "share_of_atoms": 0.219, "formation_energy_eV_per_atom": -2.257, "structure_is_from": "the Materials Project"}, {"formula": "Ba6Y2Co4O15", "space_group": "P2/c", "share_of_atoms": 0.169, "formation_energy_eV_per_atom": -2.565, "structure_is_from": "the Materials Project"}, {"formula": "BaCoO3", "space_group": "P6_3/mmc", "share_of_atoms": 0.094, "formation_energy_eV_per_atom": -1.956, "structure_is_from": "the Materials Project"}], "energy_above_that_mixture_meV_per_atom": 17}, "notes_on_the_results": {"notes": ["DFT reaches this structure both by itself and after a learned potential has taken the relaxation's first steps. No distortion of lower symmetry was looked for, except any that an order of spins or orbitals brings, so the crystal may be unstable against one.", "The crystal's relaxation began in space group P-1 with 40 atoms in the primitive cell, and ended within 0.03 Å of the higher symmetry of space group P2/m.", "Through their 11 O, Ba1 and Ba2 each share faces with 5 Ba, 1 Y, 4 Cu and 2 Co, edges with 2 Co, and corners with 7 Ba and 4 Y. Through its 10 O, Ba3 shares faces with 4 Ba, 1 Y and 4 Cu, edges with 1 Ba and 4 Co, and corners with 6 Ba and 4 Y. Through its 8 O, each Y shares faces with 2 Ba, edges with 4 Y and 8 Cu, and corners with 8 Ba. Through its 5 O, each Cu shares faces with 4 Ba, edges with 4 Y, and corners with 4 Cu (Cu–O–Cu 166 to 169°) and 1 Co. Through its 4 O, Co1 shares edges with 8 Ba, and corners with 2 Cu and 2 Co (Co–O–Co 180°). Through its 5 O, Co2 shares faces with 4 Ba, edges with 4 Ba, and corners with 2 Cu and 3 Co (Co–O–Co 158 to 180°).", "The formation energy is relative to bcc Ba, hcp Y (ferromagnetic in r²SCAN, unlike the real metal; the moments lower that metal by about 40 meV per Y atom), Cu's fitted energy, Co's fitted energy and O₂'s fitted energy.", "No other structure of this formula was found to lie lower.", "Occupations of the d shells' natural orbitals, out of 1 for each spin, with U = 2.3 eV on Co and 3 eV on Cu: Cu3, majority 1.00 × 3, 0.98, 0.97 and minority 1.00 × 3, 0.96, 0.44; Cu2, majority 1.00 × 3, 0.98, 0.97 and minority 1.00 × 3, 0.96, 0.44; Cu1, majority 1.00 × 3, 0.98, 0.97 and minority 1.00 × 3, 0.97, 0.42; Co1, majority 1.00 × 3, 0.95, 0.61 and minority 0.95, 0.94, 0.35, 0.19, 0.18. Other sites are left out.", "The electrons with a U may settle in several states, and this is the lowest that a search found in this cell.", "The crystal comes out as a metal with its U, which suits insulators: a U favours moments, and an order of charges or orbitals that would open a gap can be missed."]}, "run_times": {"relaxation_and_ground_state": ["The learned potential PET-OMat, first guess at the structure, which DFT may not use (40 atoms): 30 s on 4 vCPUs (AMD EPYC).", "r²SCAN+U single point, 10 runs (40 atoms, 20 k-points, spin-polarised): 1.9 to 4.0 min each on 4 vCPUs, summing to 25 min.", "r²SCAN+U single point, 2 runs (40 atoms, 20 k-points, spin-polarised): 44 to 46 s each on 16 vCPUs (AMD EPYC).", "r²SCAN+U search for the lowest filling of the orbitals, 2 runs (40 atoms, spin-polarised, light settings): 4.1 min (4 k-points) and 49 min (6 k-points) on 4 vCPUs.", "r²SCAN+U search for the lowest filling of the orbitals (80 atoms, 4 k-points, spin-polarised, light settings): 26 min on 16 vCPUs (Intel Xeon).", "r²SCAN+U relaxation, 4 runs (40 atoms): from 2.8 min (84 k-points, 9 steps) to 6.9 min (176 k-points, spin-polarised, 5 steps) on 16 vCPUs (AMD EPYC), summing to 18 min.", "r²SCAN+U single point, 73 runs (light settings): from 39 s (40 atoms, 72 k-points) to 6.3 min (80 atoms, 40 k-points, spin-polarised) on 16 vCPUs, summing to 2.6 h.", "r²SCAN+U relaxation, 8 runs (spin-polarised): from 3.2 min (40 atoms, 84 k-points, 8 steps) to 41 min (80 atoms, 45 k-points, 10 steps) on 16 vCPUs, summing to 2.8 h.", "r²SCAN+U single point with band energies (80 atoms, 96 k-points, bands at 154 k-points, spin-polarised): 22 min on 16 vCPUs (Intel Xeon).", "Together these used 110 vCPU-hours."]}}